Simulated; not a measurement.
{"formula": "Th2TaNbN6", "space_group": "P2_1/c", "property": "orbital make-up of the electronic states", "method": {"name": "r²SCAN, with Löwdin's projections of the states", "program": "our DFT code", "known_error": "In our tests on 61 crystals, our DFT code and VASP agreed within 0.05 eV on a centre and 1 point on a share nine times in ten, but another choice of orbitals often changes a share by 10 to 60% of itself, and typically moves a centre by 0.1 eV, or by 0.3 for an early metal's d and 0.7 for a metal's p."}, "notes": ["Our DFT code projects the states on free atoms' orbitals, made orthogonal by Löwdin's method, and our own script averages over energy, so counts and shares are approximate.", "A shell's centre is the mean energy of the middle 80% of its filled states, over all its element's atoms, and its marks are the means around their 10% and 90% points. Its count includes its share of the bonds, so a formally empty shell has one too.", "What a shell has below the lowest energy that is counted, as in the 2s bands of N, O and F, is left out, so its count can be short.", "Energies are from the valence-band top, and states are counted down to −12 eV. A shell may have gaps between its marks, so its centre is a mean and needn't be a level. Weight in a distant band can pull a mark far out, and the centre too.", "The shares of the highest filled and the lowest empty state are means over any states that are degenerate with them. Those within 0.3 eV can differ, since a flatter band nearby can outweigh that state.", "In reality the 5f states of Th are much changed by spin–orbit coupling and by correlation, which are left out, so their figures are only a rough guide.", "The rest of the states lies in shells that aren't named, such as most elements' outer s, or in no orbital, as between the atoms. Most metals' empty p shells aren't projected on, so their neighbours' counts and shares take in part of that weight.", "The d shell of Th is wide enough to take in part of the neighbours' states, so its weight in the filled states can be too high.", "The f shell of Th is empty in the free atom, so its count is mixed in from other states, and its weight in the filled states depends much on the projection.", "r²SCAN puts the empty f levels of Th too low, so their share of the lowest empty states can be too high.", "These states are calculated without spin–orbit coupling, which would split Ta 5d, Th 5f and Th 6d."], "values": {"filled_shells": {"Th 6d": {"electrons_per_atom": 1.5, "centre_eV": -3.24, "lower_mark_eV": -4.9, "upper_mark_eV": -1.3}, "Th 5f": {"electrons_per_atom": 0.6, "centre_eV": -1.93, "lower_mark_eV": -4.0, "upper_mark_eV": -0.7}, "Ta 5d": {"electrons_per_atom": 2.5, "centre_eV": -3.74, "lower_mark_eV": -5.0, "upper_mark_eV": -1.7}, "Nb 4d": {"electrons_per_atom": 2.8, "centre_eV": -3.73, "lower_mark_eV": -5.1, "upper_mark_eV": -1.6}, "N 2p": {"electrons_per_atom": 4.0, "centre_eV": -2.63, "lower_mark_eV": -4.8, "upper_mark_eV": -0.7}}, "shares_within_0.3_eV_of_the_valence_band_top_percent": {"N 2p": 86, "Th 5f": 3, "Th 6d": 3, "Nb 4d": 2, "Ta 5d": 2, "the rest": 4}, "shares_within_0.3_eV_of_the_conduction_band_bottom_percent": {"Nb 4d": 42, "Ta 5d": 31, "Th 5f": 11, "N 2p": 11, "Th 6d": 4, "the rest": 1}, "shares_of_the_highest_filled_state_percent": {"N 2p": 93, "Th 6d": 2, "Th 5f": 1, "the rest": 3}, "shares_of_the_lowest_empty_state_percent": {"Nb 4d": 41, "Ta 5d": 31, "Th 5f": 15, "N 2p": 11, "Th 6d": 1, "the rest": 1}}, "structure": {"cell": {"a": 5.677, "b": 5.748, "c": 9.843, "beta": 125.2}, "sites": [["Th", "4e", 0.2556, 0.042, 0.7501], ["Ta", "2a", 0, 0, 0], ["Nb", "2d", 0.5, 0, 0.5], ["N", "4e", 0.1585, 0.0257, 0.2496], ["N", "4e", 0.2502, 0.7015, 0.0475], ["N", "4e", 0.3439, 0.2005, 0.0476]], "relaxed_in": "r²SCAN", "starting_structure": "a calculated one from the Alexandria database"}, "ground_state": {"method": "r²SCAN", "program": "our DFT code", "energy_above_hull_meV_per_atom": 6, "magnetic_order": "none"}, "notes_on_the_results": {"notes": ["The remaining notes are on the crystal's structure and ground state.", "At its size, the gap in r²SCAN is typically 20 to 40% too narrow, by our tests, and can be under half the real one."]}, "run_times": {"this_property": ["Our DFT code, r²SCAN single point with density of states (20 atoms, 100 k-points, 700-point k-mesh for the density of states): 77 s on 16 vCPUs (Intel Xeon)."]}}